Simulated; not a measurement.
{"formula": "SrBiSe2F", "space_group": "P4/nmm", "property": "spin–orbit splittings at the band edges", "method": {"name": "r²SCAN with spin–orbit coupling", "program": "dft", "known_error": "In our tests on 11 semiconductors with no atom heavier than tellurium, r²SCAN's split-off energies were typically 5% under the measured ones (in Carrier and Wei, arXiv:cond-mat/0403409), while its gaps are usually too narrow, and its spin splittings have had only one test against measurement (Sakano et al., arXiv:1205.3005)."}, "notes": ["The bands, and so the gap, were made self-consistent with spin–orbit coupling, with no atom moved.", "The crystal has an inversion, which with time reversal keeps every level twofold, so no band's spins are split.", "Coordinates of k are in the reciprocal axes of the conventional cell.", "The remaining notes are on the crystal's structure and ground state.", "The ground state's two gaps alone don't show whether spin–orbit coupling has inverted the bands.", "Without spin–orbit coupling, the gap in r²SCAN+rVV10 of a compound of Pb, Bi or Po can be far wider than the real one, as it is in PbTe and Bi₂Te₃.", "With spin–orbit coupling a gap in r²SCAN+rVV10 is usually too narrow, unless the bands are inverted, so it needn't be nearer the real one than the gap without."], "caution": "Some of these results are doubtful; see the notes after them.", "structure": {"origin_choice": 2, "cell": {"a": 4.143, "c": 14.498}, "sites": [["Sr", "2c", 0.25, 0.25, 0.0959], ["Bi", "2c", 0.25, 0.25, 0.6334], ["Se", "2c", 0.25, 0.25, 0.396], ["Se", "2c", 0.25, 0.25, 0.8141], ["F", "2a", 0.75, 0.25, 0]], "relaxed_in": "r²SCAN+rVV10", "starting_structure": "a calculated one, made by putting other elements into a structure from the Materials Project or the Crystallography Open Database and relaxing it with the learned potential PET-OMat"}, "values": {"r²SCAN_gap_without_the_coupling_eV": 0.86, "r²SCAN_gap_with_the_coupling_eV": 0.37, "valence_top_at": "near k = (0.47, 0, 0)", "conduction_bottom_at": "near k = (0.47, 0, 0)", "valence_spin_splitting_meV": 0, "valence_spin_splitting_coefficient_α_eV_Å": 0, "conduction_spin_splitting_meV": 0, "conduction_spin_splitting_coefficient_α_eV_Å": 0}, "ground_state": {"method": "r²SCAN+rVV10", "program": "dft", "energy_above_hull_meV_per_atom": 7, "magnetic_order": "none"}, "notes_on_the_results": {"notes": ["In so narrow a gap the coupling may have inverted the bands, which this calculation doesn't check.", "Without the coupling, neither edge is a threefold level that lies clear of the other bands, so no split-off energy is given."]}, "run_times": {"this_property": ["r²SCAN single point, 2 runs (10 atoms): 9 s (32 k-points) and 15 s (243 k-points) on 4 vCPUs (AMD EPYC).", "r²SCAN single point with band energies (10 atoms, 128 k-points, bands at 79 k-points): 9 s on 16 vCPUs (AMD EPYC).", "r²SCAN single point with band energies, 4 runs (10 atoms, 128 k-points): from 12 s (bands at 14 k-points) to 15 s (bands at 24 k-points) on 4 vCPUs (AMD EPYC), summing to 52 s.", "r²SCAN+SOC single point with band energies (10 atoms, 64 k-points, with a search for the band edges over many further k-points): 21 s on 16 vCPUs (AMD EPYC).", "Together these used 13 vCPU-minutes."]}}